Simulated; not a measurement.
{"formula": "ZrCrP", "space_group": "I4/mmm", "property": "relaxed structure and formation energy", "method": {"name": "r²SCAN", "program": "dft", "known_error": "On magnetic metals in our tests, it missed measured formation enthalpies by 0.08 eV per atom and volumes by 2% on average. Its competing phases and elements may have used any of our builds. Put on one zero, their energies agreed within 0.13 meV per atom in nine of ten, but about one magnetic run in fifty ended in another state."}, "notes": ["A learned potential took the relaxation's first steps, and DFT finished it. No distortion of lower symmetry was looked for, except any that an order of spins or orbitals brings, so the crystal may be unstable against one.", "The hull is built from a list of measured and predicted phases of these elements, in the same method. Most of those were relaxed by a learned potential and then loosely by DFT, which in a few left the potential's cell as it was.", "In our tests the cohesive energies of 22 transition metals missed by 0.4 eV per atom on average, and a compound carries its elements' errors in proportion.", "The states at the Fermi level are averaged over about 0.1 eV.", "r²SCAN puts the magnetic metals Cr, Fe and Co too low in energy beside many of their compounds, so one that has been made can seem unstable, most of all where that element is among its competing phases. In our tests, the formation energies of CoSb, Co₂P, Zr₂Co, HfCo₂, FeGe, FeSi and Cr₃Si lay about 0.1 to 0.2 eV per atom above measured ones, but those of Pt's alloys with Cr or Fe (CrPt₃, FePt, FePt₃ and Fe₃Pt) lay about as far below.", "r²SCAN can give a metal moments that are too large, or that the real one lacks, and can choose the wrong order.", "r²SCAN's large moments on Cr made several metals' volumes over 5% too large in our tests."], "structure": {"cell": {"a": 3.69, "c": 13.632}, "sites": [["Zr", "4e", 0, 0, 0.1746], ["Cr", "4c", 0, 0.5, 0], ["P", "4e", 0, 0, 0.3764]], "relaxed_in": "r²SCAN", "before_relaxation": {"source": "a calculated one from the Alexandria database", "space_group": "Fmm2", "cell": {"a": 5.159, "b": 13.343, "c": 5.234}, "sites": [["Zr", "8c", 0, 0.17, 0], ["Cr", "8d", 0.2355, 0, 0.2462], ["P", "8c", 0, 0.1202, 0.5049]]}}, "values": {"formation_energy_eV_per_atom": -0.982, "energy_above_hull_meV_per_atom": 56, "cohesive_energy_eV_per_atom": 5.17, "band_gap_eV": 0.0, "states_at_fermi_level_per_eV_per_atom": 0.61, "unenhanced_sommerfeld_coefficient_mJ_per_K2_per_mol_of_atoms": 1.45, "density_g_per_cm3": 6.23, "volume_Å3_per_atom": 15.47, "magnetic_order": "antiferromagnetic", "kind_of_order_is_decided_in_this_method": true, "net_moment_μB_per_formula_unit": 0.0, "dimensions_of_bonding": 3, "is_polar": false, "nearest_neighbours_Å": {"Cr–P": 2.5, "Zr–P": 2.7}, "neighbours": {"Zr": "5 P (4 at 2.70 and 1 at 2.75 Å), 4 Cr at 3.01 Å and 8 Zr (4 at 3.32 and 4 at 3.69 Å)", "Cr": "4 P at 2.50 Å, 4 Cr at 2.61 Å and 4 Zr at 3.01 Å", "P": "4 Cr at 2.50 Å and 5 Zr (4 at 2.70 and 1 at 2.75 Å)"}, "lowest_mixture_of_other_formulas": [{"formula": "ZrP", "space_group": "P6_3/mmc", "share_of_atoms": 0.667, "formation_energy_eV_per_atom": -1.557, "structure_is_from": "the Materials Project"}, {"formula": "Cr", "share_of_atoms": 0.333}], "energy_above_that_mixture_meV_per_atom": 56}, "notes_on_the_results": {"notes": ["The crystal's relaxation began in space group Fmm2 with 6 atoms in the primitive cell, and ended within 0.03 Å of the higher symmetry of space group I4/mmm.", "Through its 5 P, Zr shares edges with 8 Zr and 4 Cr, and corners with 4 Zr (Zr–P–Zr 150°) and 12 Cr. Through its 4 P, Cr shares edges with 4 Zr and 6 Cr, and corners with 12 Zr.", "The formation energy is relative to ω-Zr (lower in r²SCAN than its usual form), antiferromagnetic bcc Cr and black P (measured enthalpies usually start from red P or else from white P, which lies higher).", "Another structure of this formula, one from the Materials Project in space group Pnma, lies 34 meV per atom below the crystal. That structure has a formation energy of −1.017 eV per atom and 15.4 Å³ per atom, and is listed with 12 atoms in its primitive cell. On its own mesh of k-points, that structure's gap is zero in r²SCAN (a full calculation may find another magnetic order, and a gap that differs by about 1 eV). The Materials Project or the COD lists a sample in that space group."]}, "run_times": {"relaxation_and_ground_state": ["The learned potential PET-OMat, first guess at the structure, which DFT may not use (6 atoms): 10 s on 4 vCPUs (Intel Xeon).", "r²SCAN single point, 26 runs: from 6 s (6 atoms, 512 k-points, spin-polarised, light settings) to 25 s (6 atoms, 1,125 k-points, spin-polarised) on 4 vCPUs, summing to 5.5 min.", "r²SCAN single point, 8 runs (spin-polarised): from 7 s (24 atoms, 98 k-points, light settings) to 41 s (24 atoms, 256 k-points) on 16 vCPUs, summing to 2.7 min.", "r²SCAN relaxation, 8 runs (spin-polarised): from 6 s (6 atoms, 400 k-points, 7 steps) to 72 s (12 atoms, 200 k-points, 13 steps) on 16 vCPUs, summing to 4.1 min.", "r²SCAN single point with band energies (6 atoms, 1,024 k-points, bands at 391 k-points, spin-polarised): 23 s on 16 vCPUs (Intel Xeon).", "Together these used 2.3 vCPU-hours."]}}